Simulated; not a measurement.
{"formula": "Sc5Hf2Zr4", "space_group": "C2/m", "property": "orbital make-up of the electronic states", "method": {"name": "r²SCAN, with Löwdin's projections of the states", "program": "our DFT code", "known_error": "In our tests on 61 crystals, our DFT code and VASP agreed within 0.05 eV on a centre and 1 point on a share nine times in ten, but another choice of orbitals often changes a share by 10 to 60% of itself, and typically moves a centre by 0.1 eV, or by 0.3 for an early metal's d and 0.7 for a metal's p."}, "notes": ["Our DFT code projects the states on free atoms' orbitals, made orthogonal by Löwdin's method, and our own script averages over energy, so counts and shares are approximate.", "A shell's centre is the mean energy of the middle 80% of its filled states, over all its element's atoms, and its marks are the means around their 10% and 90% points. Its count includes its share of the bonds, so a formally empty shell has one too.", "Energies are from the Fermi level, and states are counted down to −17 eV. A shell may have gaps between its marks, so its centre is a mean and needn't be a level. Weight in a distant band can pull a mark far out, and the centre too.", "Densities of states are of both spins, and are converged to about 5%, except beside narrow peaks and in dips. Those at the Fermi level are averaged over about 0.1 eV, so beside a steep edge they take in its tail.", "The rest of the states lies in shells that aren't named, such as most elements' outer s, or in no orbital, as between the atoms. Most metals' empty p shells aren't projected on, so their neighbours' counts and shares take in part of that weight.", "The d shell of Sc is wide enough to take in part of the neighbours' states, so its weight in the filled states and at the Fermi level can be too high.", "These states are calculated without spin–orbit coupling, which would split Hf 5d."], "structure": {"cell": {"a": 15.349, "b": 3.192, "c": 12.564, "beta": 123.16}, "sites": [["Sc", "2a", 0, 0, 0], ["Sc", "4i", 0.0482, 0, 0.6369], ["Sc", "4i", 0.0899, 0, 0.2775], ["Hf", "4i", 0.2795, 0, 0.8131], ["Zr", "4i", 0.3215, 0, 0.4535], ["Zr", "4i", 0.3558, 0, 0.0977]], "relaxed_in": "r²SCAN", "starting_structure": "a calculated one from the Alexandria database"}, "values": {"filled_shells": {"Sc 3d": {"electrons_per_atom": 1.9, "centre_eV": -0.97, "lower_mark_eV": -2.3, "upper_mark_eV": -0.2}, "Hf 5d": {"electrons_per_atom": 3.1, "centre_eV": -1.21, "lower_mark_eV": -2.4, "upper_mark_eV": -0.2}, "Zr 4d": {"electrons_per_atom": 3.1, "centre_eV": -1.2, "lower_mark_eV": -2.4, "upper_mark_eV": -0.2}}, "states_at_the_fermi_level_per_eV_per_atom": 1.22, "mean_states_per_eV_per_atom_in_ranges_from_the_fermi_level": {"−1.5 to 0 eV": 1.3, "−0.3 to 0 eV": 1.43, "0 to 0.3 eV": 1.01, "0 to 1.5 eV": 1.23}, "shares_at_the_fermi_level_percent": {"Sc 3d": 36, "Zr 4d": 32, "Hf 5d": 15, "the rest": 16}, "states_at_the_fermi_level_per_eV_per_atom_of_its_element": {"Sc 3d": 0.97, "Hf 5d": 1.02, "Zr 4d": 1.08}}, "ground_state": {"method": "r²SCAN", "program": "our DFT code", "energy_above_hull_meV_per_atom": 76, "magnetic_order": "none"}, "notes_on_the_results": {"notes": ["Within 1.5 eV of the Fermi level the density of states, per eV and atom and averaged over about 0.1 eV, is highest (1.80) at the upper end of that range. Within 1.5 eV of the Fermi level it is lowest (0.93) at +0.30 eV."]}, "run_times": {"this_property": ["Our DFT code, r²SCAN single point with density of states (11 atoms, 12×12×12 k-mesh, 21×21×21 k-mesh for the density of states): 5.8 min on 16 vCPUs (AMD EPYC)."]}}